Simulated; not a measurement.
{"formula": "BaAg(CO3)2", "space_group": "C2/c", "property": "relaxed structure and formation energy", "method": {"name": "r²SCAN", "program": "dft", "known_error": "On oxides and halides in our tests, it missed measured formation enthalpies by 0.07 eV per atom and volumes by 1% on average. Its competing phases and elements may have used one too. Put on one zero, their energies agreed within 0.13 meV per atom in nine of ten, but about one magnetic run in fifty ended in another state."}, "notes": ["A learned potential took the relaxation's first steps, and DFT finished it. No distortion of lower symmetry was looked for, except any that an order of spins or orbitals brings, so the crystal may be unstable against one.", "The hull is built from a list of measured and predicted phases of these elements, in the same method. Most of those were relaxed by a learned potential and then loosely by DFT, which in a few left the potential's cell as it was.", "In our tests the cohesive energies of 22 transition metals missed by 0.4 eV per atom on average, and a compound carries its elements' errors in proportion.", "A label such as O1 counts that element's sites, in the structure's order.", "Our list of phases has no other structure of this formula, so none was compared.", "Its gap is called direct or indirect in the zone of the magnetic cell, which is twice as large as the crystal's primitive cell and folds its bands.", "r²SCAN can choose the wrong magnetic order, or give one to a crystal that really has none."], "caution": "Some of these results are doubtful; see the notes after them.", "values": {"formation_energy_eV_per_atom": -1.652, "energy_above_hull_meV_per_atom": 34, "cohesive_energy_eV_per_atom": 5.37, "band_gap_eV": 0.53, "gap_is_direct": false, "least_direct_gap_eV": 0.55, "density_g_per_cm3": 4.69, "volume_Å3_per_atom": 12.93, "magnetic_order": "antiferromagnetic", "kind_of_order_is_decided_in_this_method": true, "net_moment_μB_per_formula_unit": 0.0, "dimensions_of_bonding": 3, "is_polar": false, "nearest_neighbours_Å": {"C–O": 1.26, "Ag–O": 2.18, "Ba–O": 2.71}, "neighbours": {"Ag": "6 O (2 at 2.18, 2 at 2.29 and 2 at 2.73 Å) [AgO₆ octahedron, uneven bonds, angles 77 to 100°]", "Ba": "10 O at 2.71 to 3.06 Å", "C": "3 O (1 at 1.26, 1 at 1.29 and 1 at 1.31 Å)", "O1": "1 C at 1.26 Å and 2 Ba at 2.71 and 2.75 Å", "O2": "1 C at 1.29 Å, 2 Ag at 2.29 and 2.73 Å and 1 Ba at 2.71 Å", "O3": "1 C at 1.31 Å, 1 Ag at 2.18 Å (C–O–Ag 123°) and 2 Ba at 2.90 and 3.06 Å"}, "shortest_distances_of_other_pairs_Å": {"Ba–C": 3.21, "Ag–Ag": 3.81, "Ag–Ba": 3.88}, "lowest_mixture_of_other_formulas": [{"formula": "BaCO3", "space_group": "Pnma", "share_of_atoms": 0.5, "formation_energy_eV_per_atom": -2.45, "structure_is_from": "the Materials Project"}, {"formula": "Ag2CO3", "space_group": "P2_1/m", "share_of_atoms": 0.3, "formation_energy_eV_per_atom": -0.85, "structure_is_from": "the Materials Project"}, {"formula": "CO2", "space_group": "Pa-3", "share_of_atoms": 0.15, "formation_energy_eV_per_atom": -1.365, "structure_is_from": "the Materials Project"}, {"formula": "O2", "space_group": "C2/m", "share_of_atoms": 0.05, "formation_energy_eV_per_atom": -0.028, "structure_is_from": "the Materials Project"}], "energy_above_that_mixture_meV_per_atom": 34}, "structure": {"cell": {"a": 8.801, "b": 9.306, "c": 6.507, "beta": 104}, "sites": [["Ag", "4e", 0, 0.1065, 0.25], ["Ba", "4e", 0, 0.6662, 0.25], ["C", "8f", 0.2224, 0.3682, 0.3239], ["O", "8f", 0.1383, 0.5775, -0.0655], ["O", "8f", 0.1383, 0.0863, 0.6731], ["O", "8f", 0.1776, 0.2566, 0.201]], "relaxed_in": "r²SCAN", "before_relaxation": {"source": "a calculated one from the Alexandria database", "space_group": "C2/c", "cell": {"a": 8.901, "b": 9.657, "c": 7.412, "beta": 98.82}, "sites": [["Ag", "4e", 0, 0.0697, 0.25], ["Ba", "4e", 0, 0.6316, 0.25], ["C", "8f", 0.2174, 0.3359, 0.2154], ["O", "8f", 0.1179, 0.4041, 0.1093], ["O", "8f", 0.1495, 0.115, 0.715], ["O", "8f", 0.1986, 0.2067, 0.2615]]}}, "notes_on_the_results": {"notes": ["The crystal's relaxation moved far from the starting structure.", "Through its 6 O, Ag shares edges with 2 Ag and 3 Ba, and corners with 2 Ba and 6 C. Through its 10 O, Ba shares edges with 3 Ag, 4 Ba and 2 C, and corners with 2 Ag and 6 C. Through its 3 O, C shares an edge with 1 Ba, and corners with 3 Ag and 3 Ba.", "The formation energy is relative to fcc Ag, bcc Ba, graphite and O₂ molecules.", "Without a U, the gap in r²SCAN of a compound with moments on an open d shell can be several times too narrow."]}, "run_times": {"relaxation_and_ground_state": ["The learned potential PET-MAD, first guess at the structure, which DFT may not use (20 atoms): 24 s on 4 vCPUs (AMD EPYC).", "r²SCAN single point, 2 runs (20 atoms): 12 s (75 k-points, light settings) and 19 s (32 k-points, spin-polarised) on 4 vCPUs (AMD EPYC).", "r²SCAN single point, 27 runs (spin-polarised): from 9 s (20 atoms, 75 k-points, light settings) to 60 s (80 atoms, 30 k-points, light settings) on 16 vCPUs, summing to 8.8 min.", "r²SCAN relaxation, 5 runs (spin-polarised): from 12 s (20 atoms, 75 k-points, 2 steps) to 74 s (20 atoms, 147 k-points, 17 steps) on 16 vCPUs (AMD EPYC), summing to 3.5 min.", "r²SCAN single point with band energies, 2 runs (40 atoms, 80 k-points, spin-polarised): 33 s (bands at 21 k-points) and 73 s (bands at 110 k-points) on 16 vCPUs (AMD EPYC).", "Together these used 3.8 vCPU-hours."]}}